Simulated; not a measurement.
{"material": "amorphous In₃₇Ga₃₅Sn₂₈ oxide", "family": "amorphous oxide semiconductors", "design": {"base": "In", "second": "Ga", "second_percent": 35, "third": "Sn", "third_percent": 28, "fourth": null, "fourth_percent": 0}, "nominal_atomic_percent": {"Ga": 13.26, "In": 14.02, "O": 62.12, "Sn": 10.61}, "method": "One cell of this glass, which learned potentials quenched from the melt and DFT then relaxed. One cell's values scatter about the glass's. Springs kept the hot anions from pairing. So fast a quench leaves more disorder than a real glass has, and the composition may really crystallise or unmix. VASP then calculated the cells in r²SCAN+rVV10 at one k-point, without spin. A cell counts as relaxed if no force is over 0.15 eV/Å. A learned potential proposes how the ions follow a strain or a field, and directions in which it slides are pinned. That can leave one cell's modulus a fifth too high. The moduli are Voigt's averages, an upper bound. Neighbours are counted within 1.32 times the cation's usual distance to its three nearest anions, and their means are over the cations. The mean bond length averages each kind of bond's median. The formation energy is from the elements' crystals and molecules, whose runs had their own cutoff and k-meshes, with no correction. The electrons' responses are plain r²SCAN's. ε∞ is from our DFT code, by perturbation theory on a 3×3×3 mesh, with the cells as VASP had relaxed them. The ions' part of κ is VASP's, with Born charges from a finite field at one k-point. The spectrum is VASP's, of independent electrons on a 3×3×3 mesh, with the empty bands raised by HSE06's shift. Tauc's line is fitted where α is 30,000 to 200,000 per cm, and no gap is given where it ends well below the cells' lowest transitions. The index is at 633 nm, from our DFT code's ε∞, with that spectrum's dispersion.", "check_against_measurements": {"summary": "Against measurements on dense films and bulk glasses of oxides and oxynitrides, this method's mean error, and its root-mean-square error in a change, were: density 1% low and 5% (45 cases); Young's modulus 18% low and 21% (29 cases); index 1% high and 3% (34 cases); dielectric constant κ 3% low and 37% (76 cases); Tauc gap 13% low and 23% (31 cases, and 1 with no value). Over amorphous materials of all sorts, they were 1% high and 2% for 50 bond lengths, and 1% high and 13% for 53 coordination numbers. No formation energy or thermal conductivity was compared. Those cases had ε∞ from VASP's finite field at one k-point, so the index and κ with our DFT code's ε∞ haven't been compared with measurements.", "properties": {"density": {"bar": "met", "least_change_taken_as_resolved": "12%"}, "Young's modulus": {"bar": "missed, with an error in a change of 21% (23% among films), against a bar of 11% and 64% for predicting no change", "least_change_taken_as_resolved": "26%"}, "refractive index": {"bar": "missed, with an error in a change of 4.1% among films, against a bar of 3.5% and 19% for predicting no change", "least_change_taken_as_resolved": "7%"}, "dielectric constant κ": {"bar": "missed, with an error in a change of 37% (45% among films), against a bar of 15% and 90% for predicting no change", "least_change_taken_as_resolved": "57%"}, "mean bond length": {"bar": "missed, with an error in a change of 2.7% among films, against a bar of 2% and 22% for predicting no change", "least_change_taken_as_resolved": "4%"}, "mean coordination number": {"bar": "missed, with an error in a change of 13% (15% among films), against a bar of 10% and 69% for predicting no change", "least_change_taken_as_resolved": "17%"}}}, "atoms_in_the_cell": {"Ga": 13, "In": 15, "O": 64, "Sn": 11}, "density_g_per_cm3": 6.29, "youngs_modulus_gpa": 99.936, "mean_coordination": 5.436, "mean_bond_length_angstrom": 2.067, "formation_energy_ev_per_atom": -1.833, "static_dielectric_constant": 15.899, "refractive_index": 2.092, "bulk_modulus_gpa": 94.641, "shear_modulus_gpa": 37.74, "electronic_dielectric_constant": 4.169, "hse06_gap_between_levels_at_gamma_ev": 2.512, "failures": [], "structure_from_the_learned_potential": {"cubic_cell_side_angstrom": 10.969, "positions_angstrom": {"Ga": [[7.507, 10.962, 6.334], [6.367, 1.602, 9.19], [1.385, 5.645, 2.138], [1.379, 6.18, 9.657], [10.425, 4.248, 9.742], [10.33, 9.036, 6.703], [9.654, 1.994, 1.043], [5.441, 8.395, 0.411], [8.794, 10.896, 9.635], [2.597, 8.616, 1.612], [7.406, 8.538, 4.49], [0.498, 10.694, 2.526], [0.325, 9.238, 10.756]], "In": [[6.611, 2.313, 1.065], [7.633, 2.187, 3.99], [4.141, 10.947, 7.354], [5.316, 10.454, 3.43], [6.966, 5.658, 5.876], [1.274, 0.721, 8.837], [4.741, 4.047, 3.301], [8.727, 2.951, 7.068], [3.752, 0.438, 0.287], [2.258, 9.224, 5.404], [10.878, 0.839, 5.769], [4.085, 5.349, 0.598], [10.75, 3.934, 4.245], [5.297, 3.047, 6.348], [10.33, 6.229, 6.48]], "O": [[6.176, 10.02, 7.149], [4.697, 9.86, 1.426], [8.873, 3.999, 8.859], [1.365, 8.135, 9.759], [10.062, 9.671, 2.996], [5.96, 1.445, 2.881], [1.24, 10.857, 4.248], [1.032, 4.441, 8.706], [3.765, 3.392, 1.333], [5.107, 1.682, 7.89], [5.509, 5.907, 10.264], [3.473, 8.985, 7.193], [4.931, 5.752, 4.926], [7.188, 1.77, 6.025], [10.524, 6.076, 10.034], [10.675, 10.653, 9.709], [7.251, 7.978, 0.506], [8.183, 7.296, 3.23], [8.416, 2.786, 2.141], [9.941, 8.362, 0.597], [5.307, 8.712, 9.48], [6.175, 4.513, 1.853], [6.526, 3.17, 10.146], [5.695, 0.84, 10.725], [3.086, 10.487, 9.38], [7.322, 10.403, 4.462], [2.462, 1.515, 7.354], [10.288, 7.679, 7.883], [10.682, 7.919, 5.141], [3.877, 10.914, 5.109], [9.286, 10.511, 6.404], [8.475, 0.919, 0.177], [1.158, 7.511, 2.116], [2.224, 1.695, 10.512], [6.513, 3.875, 4.651], [5.578, 8.525, 4.283], [3.128, 8.902, 3.349], [9.567, 2.308, 4.9], [7.955, 1.029, 8.387], [3.248, 5.702, 2.725], [10.824, 2.152, 7.519], [0.785, 4.848, 5.906], [0.148, 1.413, 1.989], [8.963, 4.836, 5.838], [2.899, 6.563, 8.538], [1.96, 5.35, 0.305], [5.539, 6.773, 7.252], [8.252, 9.173, 9.157], [4.024, 2.747, 4.693], [5.32, 7.082, 1.978], [7.767, 7.708, 6.104], [6.675, 4.215, 7.47], [10.828, 3.132, 0.149], [1.495, 10.012, 1.045], [2.745, 7.17, 5.31], [2.805, 1.126, 2.265], [1.253, 3.838, 2.703], [3.504, 4.223, 6.967], [7.779, 6.664, 8.663], [8.253, 5.568, 0.147], [1.275, 2.419, 5.131], [10.602, 5.74, 3.066], [3.555, 7.834, 0.227], [0.884, 10.137, 6.811]], "Sn": [[8.911, 7.394, 10.176], [2.72, 1.363, 4.232], [10.273, 7.728, 3.065], [6.686, 8.275, 7.993], [7.031, 4.92, 9.411], [3.285, 8.472, 9.167], [3.734, 6.185, 6.732], [1.618, 3.373, 7.049], [4.18, 7.2, 3.737], [1.763, 2.682, 1.182], [7.154, 6.284, 1.661]]}}, "structure_relaxed_by_dft": {"cubic_cell_side_angstrom": 10.939, "positions_angstrom": {"Ga": [[7.472, 0.011, 6.341], [6.335, 1.573, 9.168], [1.391, 5.639, 2.132], [1.379, 6.159, 9.629], [10.391, 4.236, 9.718], [10.289, 9.021, 6.735], [9.612, 1.995, 1.054], [5.434, 8.375, 0.406], [8.771, 10.865, 9.618], [2.649, 8.628, 1.609], [7.407, 8.552, 4.474], [0.502, 10.672, 2.526], [0.333, 9.206, 10.741]], "In": [[6.558, 2.324, 1.065], [7.601, 2.147, 3.976], [4.114, 10.901, 7.307], [5.273, 10.435, 3.432], [6.976, 5.652, 5.83], [1.263, 0.697, 8.787], [4.73, 4.027, 3.286], [8.703, 2.955, 7.037], [3.717, 0.457, 0.282], [2.153, 9.131, 5.394], [10.834, 0.836, 5.752], [4.077, 5.32, 0.57], [10.712, 3.923, 4.221], [5.283, 3.038, 6.332], [10.354, 6.214, 6.47]], "O": [[6.138, 9.98, 7.118], [4.614, 9.814, 1.427], [8.84, 3.975, 8.837], [1.368, 8.11, 9.727], [10.012, 9.659, 2.992], [5.901, 1.452, 2.873], [1.231, 10.804, 4.26], [1.01, 4.448, 8.654], [3.77, 3.353, 1.303], [5.079, 1.663, 7.867], [5.485, 5.892, 10.2], [3.426, 8.937, 7.153], [4.936, 5.729, 4.912], [7.148, 1.782, 6.014], [10.496, 6.062, 10.032], [10.642, 10.621, 9.698], [7.249, 7.954, 0.497], [8.177, 7.28, 3.228], [8.37, 2.798, 2.144], [9.923, 8.317, 0.628], [5.305, 8.699, 9.443], [6.137, 4.514, 1.819], [6.491, 3.155, 10.11], [5.67, 0.812, 10.714], [3.072, 10.451, 9.357], [7.297, 10.422, 4.437], [2.464, 1.511, 7.315], [10.275, 7.641, 7.894], [10.76, 7.938, 5.141], [3.879, 10.898, 5.095], [9.249, 10.477, 6.368], [8.433, 0.913, 0.19], [1.185, 7.512, 2.113], [2.189, 1.697, 10.464], [6.518, 3.868, 4.61], [5.574, 8.51, 4.288], [3.115, 8.884, 3.382], [9.527, 2.297, 4.884], [7.929, 1.011, 8.349], [3.265, 5.691, 2.696], [10.788, 2.15, 7.506], [0.816, 4.839, 5.865], [0.135, 1.428, 2.015], [8.971, 4.835, 5.816], [2.913, 6.526, 8.519], [1.945, 5.295, 0.302], [5.544, 6.768, 7.21], [8.245, 9.141, 9.124], [3.988, 2.763, 4.695], [5.333, 7.096, 1.991], [7.792, 7.709, 6.086], [6.663, 4.216, 7.431], [10.794, 3.134, 0.167], [1.506, 10.002, 1.045], [2.726, 7.104, 5.291], [2.776, 1.126, 2.263], [1.271, 3.834, 2.715], [3.504, 4.201, 6.974], [7.767, 6.64, 8.636], [8.228, 5.54, 0.151], [1.254, 2.408, 5.114], [10.559, 5.73, 3.043], [3.556, 7.768, 0.216], [0.872, 10.137, 6.854]], "Sn": [[8.897, 7.368, 10.151], [2.705, 1.358, 4.233], [10.267, 7.722, 3.038], [6.684, 8.251, 7.967], [7.011, 4.901, 9.375], [3.287, 8.44, 9.134], [3.742, 6.155, 6.712], [1.62, 3.36, 7.021], [4.177, 7.182, 3.738], [1.749, 2.693, 1.169], [7.145, 6.268, 1.667]]}}, "run_times": ["r²SCAN response to a field in our DFT code, 4 runs (100 to 103 atoms): 28 to 32 s each on one H100."]}